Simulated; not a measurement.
{"formula": "MnThSe3", "space_group": "Cmcm", "property": "relaxed structure and formation energy", "method": {"name": "r²SCAN", "program": "our DFT code", "known_error": "On compounds other than oxides and halides in our tests, it missed measured formation enthalpies by 0.06 eV per atom and volumes by 1.6% on average. Its competing phases and elements may have used any of our builds. Put on one zero, their energies agreed within 0.13 meV per atom in nine of ten, but about one magnetic run in fifty ended in another state."}, "notes": ["A learned potential took the relaxation's first steps, and DFT finished it. No distortion of lower symmetry was looked for, except any that an order of spins or orbitals brings, so the crystal may be unstable against one.", "The values with spin–orbit coupling rest on a further run, with no atom moved and the spins started along c. All the others leave it out. In our tests on ThN and ThTe, the coupling raised the formation energy by 0.01 eV per atom in our DFT code, but by 0.06 and 0.03 in VASP.", "The hull is built from a list of measured and predicted phases of these elements, in the same method. Most of those were relaxed by a learned potential and then loosely by DFT, which in a few left the potential's cell as it was.", "In our tests the cohesive energies of 22 transition metals missed by 0.4 eV per atom on average, and a compound carries its elements' errors in proportion.", "In our tests the cohesive energies of Th to Cm missed by up to 1 eV per atom.", "A label such as Se1 counts that element's sites, in the structure's order.", "Our list of phases has no other structure of this formula, so none was compared.", "Thorium has no stable isotope, so this crystal is radioactive.", "A non-collinear magnetic order, of which none was calculated, may be lower.", "Its gap is called direct or indirect in the zone of the magnetic cell, which is twice as large as the crystal's primitive cell and folds its bands.", "r²SCAN can choose the wrong magnetic order, or give one to a crystal that really has none."], "caution": "Some of these results are doubtful; see the notes after them.", "structure": {"cell": {"a": 4.056, "b": 12.742, "c": 9.34}, "sites": [["Mn", "4a", 0, 0, 0], ["Th", "4c", 0, 0.2502, 0.25], ["Se", "4c", 0, 0.9177, 0.25], ["Se", "8f", 0, 0.3566, 0.5586]], "relaxed_in": "r²SCAN", "before_relaxation": {"source": "a measured one from the Crystallography Open Database", "space_group": "Cmcm", "cell": {"a": 4.03, "b": 12.795, "c": 9.288}, "sites": [["Mn", "4a", 0, 0, 0], ["Th", "4c", 0, 0.2509, 0.25], ["Se", "4c", 0, 0.9173, 0.25], ["Se", "8f", 0, 0.355, 0.5586]]}}, "values": {"formation_energy_eV_per_atom": -1.591, "energy_above_hull_meV_per_atom": 6, "cohesive_energy_eV_per_atom": 4.94, "band_gap_eV": 0.99, "gap_is_direct": false, "least_direct_gap_eV": 1.15, "density_g_per_cm3": 7.21, "volume_Å3_per_atom": 24.14, "magnetic_order": "antiferromagnetic", "kind_of_order_is_decided_in_this_method": true, "net_moment_μB_per_formula_unit": 0.0, "formation_energy_with_spin_orbit_eV_per_atom": -1.588, "band_gap_with_spin_orbit_eV": 0.92, "dimensions_of_bonding": 3, "is_polar": false, "nearest_neighbours_Å": {"Mn–Se": 2.56, "Th–Se": 2.94}, "neighbours": {"Mn": "6 Se (2 at 2.56 and 4 at 2.78 Å) [MnSe₆ octahedron, angles 85 to 95°]", "Th": "8 Se (2 at 2.94, 4 at 3.03 and 2 at 3.19 Å)", "Se1": "2 Mn at 2.56 Å (132° apart) and 2 Th at 2.94 Å", "Se2": "2 Mn at 2.78 Å and 3 Th (2 at 3.03 and 1 at 3.19 Å)"}, "shortest_distances_of_other_pairs_Å": {"Mn–Th": 3.95}, "lowest_mixture_of_other_formulas": [{"formula": "MnTh2Se5", "space_group": "C2/c", "share_of_atoms": 0.8, "formation_energy_eV_per_atom": -1.762, "structure_is_from": "Alexandria"}, {"formula": "MnSe", "space_group": "F-43m", "share_of_atoms": 0.2, "formation_energy_eV_per_atom": -0.94, "structure_is_from": "the Materials Project"}], "energy_above_that_mixture_meV_per_atom": 6}, "measured": ["Measured at an unlisted temperature: a = 4.030 Å, b = 12.795 Å and c = 9.288 Å (Journal of Solid State Chemistry 177, 257, 2004; COD 1532577). The relaxed volume is 0.8% larger. In the measured cell, the relaxed fractional coordinates put every atom within 0.02 Å of its measured place.", "Measured: volume 23.95 Å³/atom (diffraction)."], "notes_on_the_results": {"notes": ["Through its 6 Se, Mn shares edges with 2 Mn and 6 Th, and corners with 2 Mn (Mn–Se–Mn 132°) and 4 Th. Through its 8 Se, Th shares faces with 2 Th, edges with 6 Mn and 4 Th, and corners with 4 Mn.", "The formation energy is relative to antiferromagnetic δ-Mn (lower in r²SCAN than its usual form), fcc Th and trigonal Se.", "The MnSe in the mixture lies 40 meV per atom below its usual form, which is in space group Fm-3m (COD 1541251).", "The relaxed crystal is itself among the listed phases, one from the Materials Project, and the Materials Project or the COD lists a sample in its space group.", "Without a U, the gap in r²SCAN of a compound with moments on an open d shell can be several times too narrow."]}, "run_times": {"relaxation_and_ground_state": ["Our DFT code, r²SCAN single point, 8 runs (spin-polarised): from 22 s (10 atoms, 48 k-points) to 82 s (20 atoms, 80 k-points) on 4 vCPUs, summing to 5.3 min.", "Our DFT code, r²SCAN single point, 8 runs (spin-polarised): from 13 s (10 atoms, 300 k-points, light settings) to 45 s (20 atoms, 120 k-points, light settings) on 16 vCPUs, summing to 3.3 min.", "Our DFT code, r²SCAN relaxation, 2 runs (spin-polarised): 15 s (10 atoms, 162 k-points, 6 steps) and 37 s (20 atoms, 80 k-points, 4 steps) on 16 vCPUs (AMD EPYC).", "Our DFT code, r²SCAN single point with band energies, 3 runs (20 atoms, spin-polarised): from 17 s (16 k-points, bands at 13 k-points) to 38 s (80 k-points, bands at 71 k-points) on 16 vCPUs (AMD EPYC), summing to 88 s.", "Our DFT code, r²SCAN+SOC single point with band energies (20 atoms, 16 k-points, bands at 13 k-points): 16 s on one H100 GPU.", "Together these used 1.9 vCPU-hours and 16 s of an H100."]}}